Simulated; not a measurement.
{"formula": "Li2TaSbO6", "space_group": "R3", "property": "refractive index and optical absorption", "method": {"name": "r²SCAN by independent particles, moved to HSE06's gap, without excitons, local fields, phonons or spin–orbit coupling", "program": "dft", "known_error": "In our tests on 54 crystals with direct gaps over 1.2 eV, it missed the refractive index measured below the gap by 3% on average, while Abbe numbers were about a quarter too high, and absorption near the edge was often only half the measured."}, "notes": ["If p, d or f levels of Sb form a band edge, spin–orbit coupling mixes them, which can brighten a weak or forbidden transition, though not one that parity forbids.", "The onsets share the error of HSE06's gap. In our tests on 35 oxides of early transition metals to which it gave over 4 eV, HSE06's gap was always wider than the measured one, mostly an edge of absorption, by 1.0 eV on average.", "Coordinates of k are in the reciprocal axes of the conventional cell.", "The remaining notes are on the crystal's structure and ground state.", "In a wide-gap oxide of Ti, V, Nb, Ta, Mo or W, the gap in r²SCAN is typically 0 to 15% below the measured edge of absorption, by our tests."], "structure": {"cell": {"a": 5.127, "c": 13.676}, "sites": [["Li", "3a", 0, 0, 0], ["Li", "3a", 0, 0, 0.4943], ["Ta", "3a", 0, 0, 0.2146], ["Sb", "3a", 0, 0, 0.7136], ["O", "9b", 0.0443, 0.3436, 0.7893], ["O", "9b", 0.0456, 0.702, 0.2897]], "relaxed_in": "r²SCAN", "starting_structure": "a calculated one from the Alexandria database"}, "values": {"refractive_index_at_long_wavelengths": 1.99, "electronic_permittivity": 3.94, "refractive_index_at_589_nm": 2.03, "refractive_index_at_589_nm_by_polarisation": {"across c": 2.02, "along c": 2.04}, "birefringence_at_long_wavelengths": 0.012, "birefringence_at_589_nm": 0.015, "abbe_number": 35, "onset_of_direct_absorption_at_1_per_μm_eV": 5.34, "onset_above_band_gap_eV": 0.43, "onset_of_direct_absorption_at_10_per_μm_eV": 5.62, "direct_absorption_at_589_nm_per_μm": 0, "efficiency_of_an_ideal_solar_cell_0.5_μm_thick_by_direct_absorption_percent": 0.0}, "ground_state": {"method": "r²SCAN", "program": "dft", "energy_above_hull_meV_per_atom": 9, "magnetic_order": "none"}, "notes_on_the_results": {"notes": ["Every transition is moved up by 1.08 eV, which makes the least direct gap 5.32 eV, as in HSE06. The band gap in HSE06 is 4.91 eV, and without phonons nothing is absorbed between the two.", "The transition across r²SCAN's least direct gap, at the zone-boundary point k = (0, 0.5, 1), is weak: its Kane energy 2|p|²/m is 0.07 eV, as a mean over polarisations (0.06 across c and 0.10 along c). The first transition at that point whose mean Kane energy is 1 eV or more lies 1.66 eV higher.", "The polarisations' onsets lie close together: their spread, from where one reaches 1 per μm to where all do, is 0.06 eV.", "Up to 12 eV, the mean ε₂, smoothed by 0.1 eV, has peaks of 6.9 at 7.0 eV and 4.4 at 11.0 eV."]}, "run_times": {"this_property": ["HSE06 single point with band energies (10 atoms, 4×4×4 k-mesh, bands at 1 k-point): 11 s on 16 vCPUs (Intel Xeon).", "r²SCAN single point with independent-particle optics (10 atoms, 196 k-points, 66 bands, k·p interpolation between the k-points): 24 s on 4 vCPUs (AMD EPYC).", "r²SCAN single point with independent-particle optics (10 atoms, 196 k-points, 1 k-point for the optics, 22 empty bands): 21 s on 4 vCPUs (Intel Xeon).", "Together these used 5.9 vCPU-minutes."]}}